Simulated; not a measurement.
{"formula": "LiInTeS", "space_group": "Cc", "property": "relaxed structure and formation energy", "method": {"name": "r²SCAN+rVV10", "program": "dft"}, "notes": ["A learned potential took the relaxation's first steps, and DFT finished it. No distortion of lower symmetry was looked for, except any that an order of spins or orbitals brings, so the crystal may be unstable against one.", "The values with spin–orbit coupling rest on a further run, with no atom moved. All the others leave it out.", "The hull is built from a list of measured and predicted phases of these elements, in the same method. Most of those were relaxed by a learned potential and then loosely by DFT, which in a few left the potential's cell as it was.", "The formation energy is relative to bcc Li, fcc In, trigonal Te and orthorhombic S₈.", "Our list of phases has no other structure of this formula, so none was compared.", "The gap in r²SCAN+rVV10 is typically 20 to 30% too narrow, by our tests."], "structure": {"cell": {"a": 8.57, "b": 8.582, "c": 7.214, "beta": 125.02}, "sites": [["Li", "4a", 0, 0.1574, 0], ["In", "4a", 0.0437, 0.3868, 0.5018], ["Te", "4a", 0.1485, 0.1146, 0.7517], ["S", "4a", 0.1568, 0.3779, 0.251]], "relaxed_in": "r²SCAN+rVV10", "before_relaxation": {"source": "a calculated one from the Open Quantum Materials Database", "space_group": "Cc", "cell": {"a": 8.6, "b": 8.613, "c": 7.293, "beta": 124.58}, "sites": [["Li", "4a", 0, 0.1575, 0], ["In", "4a", 0.0432, 0.3865, 0.501], ["Te", "4a", 0.1478, 0.1133, 0.7517], ["S", "4a", 0.1578, 0.3771, 0.2499]]}}, "values": {"formation_energy_eV_per_atom": -0.916, "energy_above_hull_meV_per_atom": 19, "cohesive_energy_eV_per_atom": 3.38, "band_gap_eV": 1.96, "gap_is_direct": true, "least_direct_gap_eV": 1.96, "density_g_per_cm3": 4.3, "volume_Å3_per_atom": 27.16, "magnetic_order": "none", "formation_energy_with_spin_orbit_eV_per_atom": -0.914, "band_gap_with_spin_orbit_eV": 1.88, "least_direct_gap_with_spin_orbit_eV": 1.88, "dimensions_of_bonding": 3, "is_polar": true, "nearest_neighbours_Å": {"Li–S": 2.42, "In–S": 2.5, "Li–Te": 2.75}, "neighbours": {"Li": "2 S at 2.42 and 2.43 Å (125° apart) and 2 Te at 2.75 and 2.78 Å [LiS₂Te₂ tetrahedron, angles 96 to 125°]", "In": "2 S at 2.50 Å (113° apart) and 2 Te at 2.77 and 2.78 Å [InS₂Te₂ tetrahedron, angles 104 to 113°]", "Te": "2 Li at 2.75 and 2.78 Å and 2 In at 2.77 and 2.78 Å", "S": "2 Li at 2.42 and 2.43 Å and 2 In at 2.50 Å"}, "shortest_distances_of_other_pairs_Å": {"Li–In": 3.93}, "lowest_mixture_of_other_formulas": [{"formula": "LiInS2", "space_group": "Pna2_1", "share_of_atoms": 0.5, "formation_energy_eV_per_atom": -1.124, "structure_is_from": "the Materials Project"}, {"formula": "LiInTe2", "space_group": "I-42d", "share_of_atoms": 0.5, "formation_energy_eV_per_atom": -0.746, "structure_is_from": "the Materials Project"}], "energy_above_that_mixture_meV_per_atom": 19}, "notes_on_the_results": {"notes": ["Through its 2 Te and 2 S, Li shares corners with 4 Li (Li–S/Te–Li 109 to 112°) and 8 In. Through its 2 Te and 2 S, In shares corners with 8 Li and 4 In (In–S/Te–In 104 to 110°).", "No moments survive from a start with parallel spins.", "The band gap is direct, at Γ."], "on_the_method": {"known_error": "On compounds with a large volume per atom in our tests, it missed measured formation enthalpies by 0.06 eV per atom and volumes by 1.7% on average. Its competing phases and elements may have used any of our builds. Put on one zero, their energies agreed within 0.13 meV per atom in nine of ten, but about one magnetic run in fifty ended in another state."}}, "run_times": {"relaxation_and_ground_state": ["The learned potential PET-MAD, first guess at the structure, which DFT may not use (8 atoms): 17 s on 4 vCPUs (AMD EPYC).", "r²SCAN+rVV10 single point, 3 runs (8 atoms): from 9 s (32 k-points) to 20 s (180 k-points) on 4 vCPUs (Intel Xeon), summing to 44 s.", "r²SCAN+rVV10 relaxation (8 atoms, 45 k-points, 5 steps): 11 s on 4 vCPUs (AMD EPYC).", "r²SCAN+rVV10 single point with band energies (8 atoms, 45 k-points, bands at 106 k-points): 11 s on 16 vCPUs (Intel Xeon).", "r²SCAN+rVV10 single point with band energies (8 atoms, 45 k-points, bands at 5 k-points): 11 s on 4 vCPUs (Intel Xeon).", "r²SCAN+rVV10+SOC single point with band energies (8 atoms, 32 k-points, bands at 10 k-points): 6 s on 16 vCPUs (AMD EPYC).", "Together these used 10 vCPU-minutes."]}}